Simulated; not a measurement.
{"formula": "CaY3Ag4", "space_group": "P4/mmm", "property": "optical response and colour of a metal", "method": {"name": "r²SCAN", "program": "dft", "known_error": "In our tests on 21 metals, its reflectance near 633 nm missed the measured one by 4 percentage points in the median, but by 19 to 28 in copper, TiN and AuAl₂, and in an earlier test by 38 in VN."}, "notes": ["The spectrum is that of independent particles, without local fields or spin–orbit coupling. The free electrons' damping isn't calculated, but taken as 0.1 eV. The transitions between bands are smeared by 0.1 eV, and their lifetimes, which would smooth peaks and dips, are left out.", "A reflectance is a flat surface's at normal incidence, and the colour is that of its mirror reflection in daylight. They and ε are means over polarisations. The film is free-standing and has that mean ε, and the sunlight is AM1.5G. The sphere is far smaller than the wavelength, and a value for a range is a mean over photon energy. The dip is the lowest clear local minimum from 390 to 750 nm, and its place is only rough.", "r²SCAN puts the filled d bands of Ag too high, so any transitions from them begin too low, in a true metal by some tenths of an eV.", "The lowest plasmon is taken as the first energy at which ε₁ rises through zero with an ε₂ under 2, or under 5 if that zero is sharp. The strongest peak of energy loss can lie far higher. Over 8 eV ε₁ often grazes zero, so the plasmon can be many eV wide, and another zero could have counted. Its energy hasn't been tested against measurement."], "structure": {"cell": {"a": 5.145, "c": 7.253}, "sites": [["Ca", "1a", 0, 0, 0], ["Y", "1b", 0, 0, 0.5], ["Y", "1c", 0.5, 0.5, 0], ["Y", "1d", 0.5, 0.5, 0.5], ["Ag", "4i", 0, 0.5, 0.258]], "relaxed_in": "r²SCAN", "starting_structure": "a calculated one from the Alexandria database"}, "values": {"unscreened_plasma_energy_of_free_electrons_eV": 4.9, "polarisation_of_plasmon_and_onset": "none, as they are those of the mean ε", "lowest_plasmon_eV": 11.24, "interband_onset_eV": null, "reflectance_percent": {"450 nm": 37, "550 nm": 38, "633 nm": 49, "650 nm": 56}, "permittivity_at_633_nm": {"ε1": -3.0, "ε2": 4.4}, "dip_in_reflectance": {"wavelength_nm": 570, "reflectance_percent": 36}, "interband_ε2": {"0.5 eV": 70, "0.75 eV": 39, "1 eV": 15, "1.25 eV": 8.6, "1.5 eV": 5.1, "2 eV": 4.3, "3 eV": 5.1, "5 eV": 4.8}, "plasmonic_quality_−ε1/ε2_at_633_nm": 0.69, "colour_CIELAB": {"L*": 69, "a*": 2, "b*": 3, "C*": 4}, "sunlight_absorbed_by_an_opaque_piece_percent": 36, "daylight_through_a_10_nm_film_percent": 53, "width_of_hyperbolic_range_eV": 0.0, "absorption_of_a_small_sphere_in_water_um2_per_um3": {"400 to 700 nm": 38, "700 to 1350 nm": 6.5}, "mean_interband_ε2_from_800_to_2500_nm": 24}, "ground_state": {"method": "r²SCAN", "program": "dft", "energy_above_hull_meV_per_atom": 11, "magnetic_order": "none"}, "notes_on_the_results": {"notes": ["The free electrons' plasma energy is 4.90 eV (4.9 across c and 5.0 along c). The mean ε₁ first rises through zero at 3.03 eV, but with an ε₂ of 5.0 that is too damped to count as a plasmon. The lowest zero that is sharp, or has little loss, is the plasmon at 11.24 eV.", "Up to 8 eV, the mean ε₂ of the transitions between bands has local peaks of 7.4 at 2.4 eV, 7.9 at 4.4 eV and 6.5 at 6.0 eV. It is already over 1 at 0.3 eV, the lowest energy that is looked at, so no onset is given. A clear window, in which it stays under 1 just above the plasmon, is looked for only where the plasmon lies under 5 eV.", "Between 0.5 and 5 eV, a small sphere of it in water absorbs with its most prominent peak at 1.92 eV, where its cross-section for each volume is 49 μm² per μm³ and ε is −3.6 + 4.2i for the polarisation that absorbs most. By 5 eV that cross-section has risen further, to 88. The sphere's plasmon needs ε₁ near −3.5 and a small ε₂.", "From 2.91 eV to 3.07 eV, ε₁ is negative for one polarisation and positive for another, and that is the widest of several such stretches. But to count as hyperbolic it has to be larger in size than ε₂ in both, and no such range is 0.05 eV wide. Within that stretch it comes nearest at 3.01 eV, where ε is −0.30 + 5.1i across c and 0.33 + 5.1i along c."]}, "run_times": {"this_property": ["r²SCAN single point with independent-particle optics (8 atoms, 294 k-points, 147-point k-mesh for the optics, 135 bands, k·p interpolation between the k-points): 67 s on 4 vCPUs (AMD EPYC)."]}}